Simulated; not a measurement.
{"formula": "NbO2", "space_group": "P2/c", "property": "orbital make-up of the electronic states", "method": {"name": "r²SCAN, with Löwdin's projections of the states", "program": "our DFT code", "known_error": "In our tests on 61 crystals, our DFT code and VASP agreed within 0.05 eV on a centre and 1 point on a share nine times in ten, but another choice of orbitals often changes a share by 10 to 60% of itself, and typically moves a centre by 0.1 eV, or by 0.3 for an early metal's d and 0.7 for a metal's p."}, "notes": ["Our DFT code projects the states on free atoms' orbitals, made orthogonal by Löwdin's method, and our own script averages over energy, so counts and shares are approximate.", "A shell's centre is the mean energy of the middle 80% of its filled states, over all its element's atoms, and its marks are the means around their 10% and 90% points. Its count includes its share of the bonds, so a formally empty shell has one too.", "What a shell has below the lowest energy that is counted, as in the 2s bands of N, O and F, is left out, so its count can be short.", "Energies are from the Fermi level, and states are counted down to −12 eV. A shell may have gaps between its marks, so its centre is a mean and needn't be a level. Weight in a distant band can pull a mark far out, and the centre too.", "Densities of states are of both spins, and are converged to about 5%, except beside narrow peaks and in dips. Those at the Fermi level are averaged over about 0.1 eV, so beside a steep edge they take in its tail.", "The rest of the states lies in shells that aren't named, such as most elements' outer s, or in no orbital, as between the atoms. Most metals' empty p shells aren't projected on, so their neighbours' counts and shares take in part of that weight."], "caution": "The crystal's structure or ground state is in some doubt; see the notes after the results.", "values": {"filled_shells": {"Nb 4d": {"electrons_per_atom": 2.8, "centre_eV": -5.28, "lower_mark_eV": -8.3, "upper_mark_eV": -0.4}, "O 2p": {"electrons_per_atom": 4.8, "centre_eV": -5.97, "lower_mark_eV": -8.1, "upper_mark_eV": -4.2}}, "states_at_the_fermi_level_per_eV_per_atom": 0.18, "mean_states_per_eV_per_atom_in_ranges_from_the_fermi_level": {"−1.5 to 0 eV": 0.22, "−0.3 to 0 eV": 0.2, "0 to 0.3 eV": 0.36, "0 to 1.5 eV": 0.65}, "shares_at_the_fermi_level_percent": {"Nb 4d": 86, "O 2p": 12, "the rest": 3}, "states_at_the_fermi_level_per_eV_per_atom_of_its_element": {"Nb 4d": 0.47, "O 2p": 0.032}}, "structure": {"cell": {"a": 4.836, "b": 5.732, "c": 5.044, "beta": 94.25}, "sites": [["Nb", "2e", 0, 0.1246, 0.25], ["Nb", "2f", 0.5, 0.664, 0.25], ["O", "4g", 0.2493, 0.1414, 0.9255], ["O", "4g", 0.2731, 0.3802, 0.4076]], "relaxed_in": "r²SCAN", "starting_structure": "a calculated one from the Alexandria database"}, "ground_state": {"method": "r²SCAN", "program": "our DFT code", "energy_above_hull_meV_per_atom": 78, "magnetic_order": "none"}, "notes_on_the_results": {"notes": ["Within 1.5 eV of the Fermi level the density of states, per eV and atom and averaged over about 0.1 eV, is highest (0.90) at +1.45 eV. Unaveraged, it is under 0.002, as in a gap or a very light band, from about −3.62 to −1.17 eV.", "The remaining notes are on the crystal's structure and ground state.", "The crystal lies 78 meV per atom above another structure of this formula, one from the Materials Project in space group I4_1/a.", "The ground state's bands, in r²SCAN, touch or overlap only slightly, and that functional can close a real gap."]}, "run_times": {"this_property": ["Our DFT code, r²SCAN single point with density of states (12 atoms, 336 k-points, 2,184-point k-mesh for the density of states): 31 s on 16 vCPUs (AMD EPYC)."]}}